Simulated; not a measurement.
{"formula": "Ce5Ru19P12", "space_group": "P-62m", "property": "relaxed structure and formation energy", "method": {"name": "r²SCAN", "program": "dft", "known_error": "On compounds other than oxides and halides in our tests, it missed measured formation enthalpies by 0.06 eV per atom and volumes by 1.6% on average. Its competing phases and elements may have used any of our builds. Put on one zero, their energies agreed within 0.13 meV per atom in nine of ten, but about one magnetic run in fifty ended in another state."}, "notes": ["A learned potential took the relaxation's first steps, and DFT finished it. No distortion of lower symmetry was looked for, except any that an order of spins or orbitals brings, so the crystal may be unstable against one.", "The hull is built from a list of measured and predicted phases of these elements, in the same method. Most of those were relaxed by a learned potential and then loosely by DFT, which in a few left the potential's cell as it was.", "In our tests the cohesive energies of 22 transition metals missed by 0.4 eV per atom on average, and a compound carries its elements' errors in proportion.", "The states at the Fermi level are averaged over about 0.1 eV.", "A label such as Ce1 counts that element's sites, in the structure's order.", "The formation energy is relative to fcc Ce, hcp Ru and black P (measured enthalpies usually start from red P or else from white P, which lies higher).", "Our list of phases has no other structure of this formula, so none was compared.", "r²SCAN leaves the 4f electron of trivalent Ce at the Fermi level, which can make an insulator a metal. A partly filled 4f shell has several states in r²SCAN, and a calculation can end in one that is up to 0.1 eV per atom above the lowest."], "structure": {"cell": {"a": 12.538, "c": 3.964}, "sites": [["Ce", "2c", "1/3", "2/3", 0], ["Ce", "3g", 0.1865, 0, 0.5], ["Ru", "1a", 0, 0, 0], ["Ru", "3f", 0.5563, 0, 0], ["Ru", "3g", 0.7168, 0, 0.5], ["Ru", "6j", 0.1844, 0.8078, 0], ["Ru", "6k", 0.1258, 0.4936, 0.5], ["P", "3f", 0.3759, 0, 0], ["P", "3f", 0.814, 0, 0], ["P", "6k", 0.1714, 0.6958, 0.5]], "relaxed_in": "r²SCAN", "before_relaxation": {"source": "a calculated one from the Materials Project", "space_group": "P-62m", "cell": {"a": 12.636, "c": 3.982}, "sites": [["Ce", "2c", "1/3", "2/3", 0], ["Ce", "3g", 0.1856, 0, 0.5], ["Ru", "1a", 0, 0, 0], ["Ru", "3f", 0.5547, 0, 0], ["Ru", "3g", 0.7163, 0, 0.5], ["Ru", "6j", 0.1837, 0.8072, 0], ["Ru", "6k", 0.1262, 0.4919, 0.5], ["P", "3f", 0.3737, 0, 0], ["P", "3f", 0.8142, 0, 0], ["P", "6k", 0.1701, 0.6935, 0.5]]}}, "values": {"formation_energy_eV_per_atom": -0.95, "energy_above_hull_meV_per_atom": 0, "cohesive_energy_eV_per_atom": 5.95, "band_gap_eV": 0.0, "states_at_fermi_level_per_eV_per_atom": 0.55, "unenhanced_sommerfeld_coefficient_mJ_per_K2_per_mol_of_atoms": 1.3, "density_g_per_cm3": 9.21, "volume_Å3_per_atom": 14.99, "magnetic_order": "none", "dimensions_of_bonding": 3, "is_polar": false, "nearest_neighbours_Å": {"Ru–P": 2.26, "Ce–P": 2.99}, "neighbours": {"Ce1": "6 P at 2.99 Å and 9 Ru (6 at 3.12 and 3 at 3.15 Å) [CeP₆ trigonal prism; 3 more P at 3.94 Å]", "Ce2": "6 P (4 at 3.06 and 2 at 3.09 Å), 10 Ru at 3.07 to 3.35 Å and 4 Ce (2 at 3.96 and 2 at 4.05 Å) [CeP₆ trigonal prism; 2 more P at 3.72 Å]", "Ru1": "3 P at 2.33 Å and 6 Ce at 3.07 Å [RuP₃ trigonal plane]", "Ru2": "5 P (1 at 2.26 and 4 at 2.80 Å) and 8 Ru (2 at 2.82, 2 at 2.83 and 4 at 2.88 Å) [1 more P at 3.23 Å]", "Ru3": "4 P (2 at 2.29 and 2 at 2.33 Å), 6 Ru at 2.82 Å and 2 Ce at 3.13 Å [RuP₄ tetrahedron, angles 108 to 117°]", "Ru4": "4 P (1 at 2.35, 2 at 2.39 and 1 at 2.41 Å), 5 Ru (2 at 2.82 and 3 at 2.83 Å) and 3 Ce (2 at 3.11 and 1 at 3.15 Å) [RuP₄ tetrahedron, angles 104 to 118°]", "Ru5": "4 P (1 at 2.30, 1 at 2.36 and 2 at 2.50 Å), 5 Ru (1 at 2.73, 2 at 2.83 and 2 at 2.88 Å) and 3 Ce (2 at 3.12 and 1 at 3.35 Å) [RuP₄ tetrahedron, angles 105 to 113°]", "P1": "7 Ru (1 at 2.26, 2 at 2.41 and 4 at 2.50 Å) and 2 Ce at 3.09 Å", "P2": "5 Ru (3 at 2.33 and 2 at 2.35 Å) and 4 Ce at 3.06 Å", "P3": "7 Ru (5 at 2.29 to 2.39 and 2 at 2.80 Å) and 2 Ce at 2.99 Å"}, "lowest_mixture_of_other_formulas": [{"formula": "Ce2Ru12P7", "space_group": "P-6", "share_of_atoms": 0.817, "formation_energy_eV_per_atom": -0.84, "structure_is_by_analogy": true}, {"formula": "CeP", "space_group": "Fm-3m", "share_of_atoms": 0.122, "formation_energy_eV_per_atom": -1.767, "structure_is_from": "the Materials Project"}, {"formula": "Ru", "share_of_atoms": 0.061}], "energy_above_that_mixture_meV_per_atom": -48}, "notes_on_the_results": {"notes": ["Through its 6 P, Ce1 shares faces with 2 Ce, edges with 12 Ru, and corners with 18 Ru. Through its 6 P, Ce2 shares faces with 2 Ce, edges with 2 Ce and 10 Ru, and corners with 4 Ce (Ce–P–Ce 135°) and 14 Ru. Through its 3 to 5 P, each Ru shares edges with 2 to 6 Ce and 0 to 10 Ru, and corners with 0 to 8 Ce and 8 to 14 Ru (Ru–P–Ru 105 to 148°).", "The relaxed crystal is itself among the listed phases, one from the Materials Project, and the Materials Project or the COD lists a sample in its space group.", "No lower state came from starting with parallel or opposed spins."]}, "run_times": {"relaxation_and_ground_state": ["r²SCAN single point, 2 runs (36 atoms): 60 s (81 k-points, light settings) and 1.7 min (24 k-points, spin-polarised) on 4 vCPUs (Intel Xeon).", "r²SCAN single point, 12 runs: from 18 s (36 atoms, 144 k-points, light settings) to 4.5 min (72 atoms, 72 k-points, spin-polarised, light settings) on 16 vCPUs, summing to 14 min.", "r²SCAN relaxation (36 atoms, 90 k-points, 5 steps): 98 s on 16 vCPUs (Intel Xeon).", "r²SCAN single point with band energies (36 atoms, 160 k-points, bands at 76 k-points): 61 s on 16 vCPUs (AMD EPYC).", "Together these used 4.5 vCPU-hours."]}}